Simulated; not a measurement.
{"material": "amorphous Si₇₂B₂₈ oxide", "family": "silicate glasses and oxynitrides", "design": {"base": "Si", "second": "B", "second_percent": 28, "third": null, "third_percent": 0, "fourth": null, "fourth_percent": 0, "nitrogen": 0}, "nominal_atomic_percent": {"B": 9.79, "O": 65.03, "Si": 25.17}, "method": "One cell of this glass, which learned potentials quenched from the melt and DFT then relaxed. One cell's values scatter about the glass's. Springs kept the hot anions from pairing. So fast a quench leaves more disorder than a real glass has, and the composition may really crystallise or unmix. VASP then calculated the cells in r²SCAN+rVV10 at one k-point, without spin. A learned potential proposes how the ions follow a strain or a field, and directions in which it slides are pinned. That can leave one cell's modulus a fifth too high. The moduli are Voigt's averages, an upper bound. Neighbours are counted within 1.32 times the cation's usual distance to its three nearest anions, and their means are over the cations. The mean bond length averages each kind of bond's median. The formation energy is from the elements' crystals and molecules, with no correction. The electrons' responses are plain r²SCAN's. The spectrum is of independent electrons on a finer mesh, with the empty bands raised by HSE06's shift. Tauc's line is fitted where α is 30,000 to 200,000 per cm, and no gap is given where it ends well below the cells' lowest transitions. The index is at 633 nm, from ε∞ in a finite field, with that spectrum's dispersion.", "check_against_measurements": {"summary": "Against measurements on dense films and bulk glasses of oxides and oxynitrides, this method's mean error, and its root-mean-square error in a change, were: density 1% low and 5% (45 cases); Young's modulus 18% low and 21% (29 cases); index 1% high and 3% (34 cases); dielectric constant κ 3% low and 37% (76 cases); Tauc gap 13% low and 23% (31 cases, and 1 with no value). Over amorphous materials of all sorts, they were 1% high and 2% for 50 bond lengths, and 1% high and 13% for 53 coordination numbers. No formation energy or thermal conductivity was compared.", "properties": {"density": {"bar": "met", "least_change_taken_as_resolved": "12%"}, "Young's modulus": {"bar": "missed, with an error in a change of 21% (23% among films), against a bar of 11% and 64% for predicting no change", "least_change_taken_as_resolved": "26%"}, "refractive index": {"bar": "missed, with an error in a change of 4.1% among films, against a bar of 3.5% and 19% for predicting no change", "least_change_taken_as_resolved": "7%"}, "dielectric constant κ": {"bar": "missed, with an error in a change of 37% (45% among films), against a bar of 15% and 90% for predicting no change", "least_change_taken_as_resolved": "57%"}, "Tauc gap": {"bar": "missed, with an error in a change of 23%, against a bar of 9% and 39% for predicting no change", "least_change_taken_as_resolved": "26%"}, "mean bond length": {"bar": "missed, with an error in a change of 2.7% among films, against a bar of 2% and 22% for predicting no change", "least_change_taken_as_resolved": "4%"}, "mean coordination number": {"bar": "missed, with an error in a change of 13% (15% among films), against a bar of 10% and 69% for predicting no change", "least_change_taken_as_resolved": "17%"}}}, "atoms_in_the_cell": {"B": 10, "O": 65, "Si": 25}, "density_g_per_cm3": 2.173, "youngs_modulus_gpa": 53.44, "mean_coordination": 3.714, "mean_bond_length_angstrom": 1.563, "formation_energy_ev_per_atom": -2.824, "static_dielectric_constant": 3.889, "refractive_index": 1.475, "tauc_gap_ev": 7.794, "bulk_modulus_gpa": 30.661, "shear_modulus_gpa": 22.092, "electronic_dielectric_constant": 2.151, "hse06_gap_between_levels_at_gamma_ev": 6.285, "failures": [], "structure_from_the_learned_potential": {"cubic_cell_side_angstrom": 11.215, "positions_angstrom": {"B": [[5.44, 5.646, 7.237], [5.213, 6.462, 4.969], [2.532, 0.035, 1.432], [2.02, 0.025, 10.017], [8.283, 10.675, 9.139], [3.691, 5.321, 3.421], [11.098, 3.868, 3.261], [5.796, 3.231, 1.011], [11.049, 4.58, 0.891], [2.475, 6.603, 1.679]], "O": [[8.958, 7.707, 2.788], [7.126, 10.452, 8.35], [11.171, 4.388, 4.512], [4.683, 6.185, 6.214], [2.912, 5.455, 2.293], [9.819, 4.992, 0.462], [7.158, 3.365, 0.783], [8.24, 3.182, 3.15], [2.372, 1.691, 7.144], [7.447, 5.649, 2.384], [7.557, 7.562, 0.578], [6.722, 5.203, 7.08], [4.884, 5.507, 8.444], [2.396, 10.106, 9.316], [0.273, 8.291, 2.721], [1.668, 6.571, 0.563], [9.93, 9.533, 4.392], [4.528, 2.964, 6.314], [7.289, 9.906, 4.554], [5.026, 1.821, 4.019], [2.805, 7.833, 2.154], [3.331, 0.842, 2.211], [0.82, 4.191, 0.009], [7.616, 5.416, 10.293], [4.067, 2.517, 8.904], [1.819, 10.258, 2.037], [2.984, 9.251, 6.853], [0.108, 4.685, 2.215], [5.336, 6.835, 10.606], [8.887, 0.589, 3.591], [4.852, 8.89, 4.932], [4.431, 6.384, 3.856], [0.598, 3.374, 8.307], [9.068, 3.07, 10.158], [8.923, 11.201, 6.164], [6.377, 4.002, 4.804], [8.596, 2.102, 7.733], [9.819, 5.167, 8.953], [10.719, 2.552, 3.058], [2.179, 8.939, 4.403], [8.485, 8.146, 6.706], [9.477, 2.392, 5.356], [10.569, 6.972, 4.764], [8.818, 5.122, 5.426], [1.068, 5.813, 9.196], [1.272, 1.005, 9.416], [5.323, 0.444, 9.963], [4.885, 0.565, 7.385], [3.476, 11.108, 4.832], [3.234, 7.555, 9.03], [11.15, 5.479, 6.807], [4.899, 2.669, 0.186], [11.019, 1.161, 7.201], [6.587, 6.55, 4.863], [8.471, 0.581, 9.849], [5.572, 3.772, 2.264], [3.712, 4.138, 4.118], [5.297, 10.589, 3.006], [7.299, 7.74, 9.148], [4.86, 9.428, 8.625], [2.428, 0.253, 0.089], [6.365, 8.187, 2.771], [9.119, 9.615, 9.047], [6.64, 2.549, 9.34], [3.284, 5.216, 10.37]], "Si": [[0.062, 4.915, 8.298], [3.29, 9.067, 8.445], [4.912, 3.253, 4.76], [8.743, 10.569, 4.678], [8.202, 8.577, 8.131], [1.015, 1.826, 8.038], [9.046, 4.677, 10.278], [1.767, 8.862, 2.835], [7.238, 5.215, 5.542], [8.179, 2.089, 9.285], [4.163, 6.334, 9.599], [4.246, 0.505, 3.516], [9.314, 2.136, 3.766], [5.533, 10.866, 8.564], [7.226, 4.07, 2.296], [1.708, 5.421, 10.631], [10.402, 5.51, 5.385], [3.949, 1.928, 7.388], [5.221, 2.078, 9.939], [5.977, 9.353, 3.812], [10.215, 8.111, 3.696], [6.952, 6.88, 10.468], [9.534, 1.41, 6.626], [7.557, 7.267, 2.173], [3.377, 9.539, 5.302]]}}, "structure_relaxed_by_dft": {"cubic_cell_side_angstrom": 11.224, "positions_angstrom": {"B": [[5.452, 5.66, 7.252], [5.217, 6.479, 4.977], [2.547, 0.042, 1.43], [2.035, 0.028, 10.025], [8.306, 10.69, 9.152], [3.695, 5.325, 3.429], [11.106, 3.857, 3.267], [5.797, 3.24, 1.011], [11.053, 4.582, 0.885], [2.474, 6.605, 1.685]], "O": [[8.965, 7.71, 2.8], [7.134, 10.444, 8.364], [11.185, 4.39, 4.514], [4.697, 6.216, 6.232], [2.905, 5.455, 2.307], [9.824, 5.008, 0.454], [7.165, 3.39, 0.775], [8.243, 3.179, 3.147], [2.376, 1.683, 7.148], [7.453, 5.655, 2.393], [7.56, 7.56, 0.587], [6.734, 5.207, 7.087], [4.894, 5.511, 8.459], [2.419, 10.123, 9.316], [0.267, 8.315, 2.722], [1.675, 6.572, 0.56], [9.927, 9.539, 4.407], [4.539, 2.961, 6.318], [7.279, 9.92, 4.572], [5.045, 1.816, 4.026], [2.8, 7.838, 2.16], [3.34, 0.848, 2.221], [0.816, 4.198, 11.221], [7.623, 5.436, 10.281], [4.07, 2.512, 8.908], [1.837, 10.269, 2.033], [2.989, 9.25, 6.856], [0.099, 4.662, 2.209], [5.34, 6.836, 10.621], [8.872, 0.584, 3.608], [4.851, 8.883, 4.936], [4.431, 6.39, 3.866], [0.613, 3.376, 8.314], [9.069, 3.08, 10.176], [8.925, 11.213, 6.179], [6.398, 3.994, 4.816], [8.608, 2.104, 7.745], [9.838, 5.158, 8.956], [10.719, 2.539, 3.07], [2.179, 8.952, 4.399], [8.409, 8.177, 6.694], [9.471, 2.397, 5.362], [10.59, 6.979, 4.763], [8.835, 5.134, 5.425], [1.079, 5.819, 9.197], [1.274, 1.001, 9.421], [5.333, 0.439, 9.965], [4.898, 0.564, 7.387], [3.493, 11.113, 4.84], [3.243, 7.559, 9.045], [11.167, 5.478, 6.809], [4.907, 2.665, 0.185], [11.027, 1.169, 7.206], [6.597, 6.547, 4.861], [8.47, 0.59, 9.857], [5.578, 3.78, 2.273], [3.734, 4.142, 4.131], [5.295, 10.588, 3.009], [7.293, 7.785, 9.177], [4.867, 9.429, 8.612], [2.448, 0.248, 0.085], [6.373, 8.189, 2.784], [9.136, 9.629, 9.027], [6.644, 2.549, 9.345], [3.29, 5.208, 10.379]], "Si": [[0.074, 4.917, 8.301], [3.292, 9.068, 8.45], [4.931, 3.25, 4.765], [8.738, 10.572, 4.698], [8.157, 8.625, 8.124], [1.02, 1.825, 8.045], [9.051, 4.691, 10.281], [1.765, 8.878, 2.829], [7.254, 5.218, 5.548], [8.187, 2.1, 9.296], [4.168, 6.333, 9.614], [4.257, 0.506, 3.521], [9.309, 2.131, 3.771], [5.539, 10.866, 8.567], [7.234, 4.078, 2.295], [1.713, 5.42, 10.636], [10.422, 5.517, 5.388], [3.954, 1.928, 7.389], [5.225, 2.077, 9.945], [5.977, 9.356, 3.821], [10.225, 8.122, 3.701], [6.955, 6.896, 10.476], [9.542, 1.414, 6.631], [7.564, 7.271, 2.181], [3.376, 9.542, 5.305]]}}, "run_times": ["melt and quench on the learned potential PET-MAD-S 1.6, 6 runs (100 to 103 atoms): 3,117 to 4,830 s each on 4 vCPUs (AMD EPYC, Intel Xeon).", "r²SCAN+rVV10 relaxation in VASP, 6 runs (100 to 103 atoms): 241 to 648 s each on 16 vCPUs (AMD EPYC, Intel Xeon).", "r²SCAN response to a field in VASP, 4 runs (100 to 103 atoms): 569 to 1,687 s each on 16 vCPUs (AMD EPYC, Intel Xeon).", "r²SCAN response to a field in VASP (again, by damped steps, as the Born charges had missed their sum rule), 3 runs (100 to 103 atoms): 1,011 to 1,129 s each on 16 vCPUs (Intel Xeon).", "r²SCAN+rVV10 force constants in VASP, 4 runs (100 to 103 atoms): 409 to 739 s each on 16 vCPUs (AMD EPYC, Intel Xeon).", "r²SCAN+rVV10 elastic constants in VASP, 6 runs (100 to 103 atoms): 703 to 1,034 s each on 16 vCPUs (AMD EPYC, Intel Xeon).", "HSE06 levels in VASP, 4 runs (100 to 103 atoms): 112 to 147 s each on 16 vCPUs (AMD EPYC, Intel Xeon).", "r²SCAN optical spectrum in VASP, 4 runs (100 to 103 atoms): 348 to 717 s each on 16 vCPUs (AMD EPYC, Intel Xeon)."]}